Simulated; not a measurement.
{"material": "amorphous Si₄₅Te₅₅", "nominal_atomic_percent": {"Si": 45.0, "Te": 55.0}, "how_its_cells_were_made": "A learned potential (a NEP) cooled 6 melts of about 100 atoms (starting temperature 1200 K) at 0.7 K/ps, under 0.3 GPa, and another, PET-MAD, annealed them. VASP, in r²SCAN+rVV10 without spin, then relaxed each glass's atoms and volume at 0 K. The melts were cooled under a load, which was chosen to bring six trial glasses near their measured densities. So fast a quench leaves more disorder than a real glass has, and the composition may really crystallise or unmix.", "cell": "Number 1 of 6. One cell's values scatter about the glass's.", "atoms_in_the_cell": {"Si": 45, "Te": 55}, "structure": {"method": "A learned potential's quench, last relaxed in r²SCAN+rVV10 by our DFT code.", "cubic_cell_side_angstrom": 14.801, "positions_angstrom": {"Si": [[4.36, 5.85, 10.49], [4.59, 9.45, 11.93], [10.33, 5.16, 6.55], [12.9, 6.52, 3.6], [7.69, 2.26, 1.07], [6.41, 3.75, 12.72], [5.77, 2.55, 14.63], [5.64, 12.28, 4.05], [8.45, 7.36, 4.03], [5.72, 7.23, 9.12], [1.42, 1.32, 10.1], [14.4, 0.53, 11.39], [4.92, 0.38, 14.24], [2.77, 12.92, 5.32], [8.54, 3.92, 2.51], [0.53, 2.48, 8.3], [4.85, 9.17, 8.09], [9.93, 12.26, 6.2], [2.04, 2.21, 13.67], [7.03, 13.23, 2.34], [8.51, 2.76, 12.18], [11.45, 8.97, 6.53], [1.78, 10.84, 6.05], [0.95, 6.62, 12.04], [6.75, 10.39, 4.87], [13.35, 11.78, 13.0], [10.19, 11.01, 12.67], [6.9, 9.68, 11.97], [2.56, 6.36, 13.74], [11.63, 4.78, 4.58], [1.57, 9.77, 14.1], [12.96, 1.16, 4.5], [0.38, 0.42, 7.09], [13.54, 5.53, 1.51], [9.0, 10.95, 4.5], [11.5, 2.99, 9.66], [1.5, 0.13, 5.05], [10.71, 3.31, 2.98], [4.46, 7.03, 12.51], [13.79, 9.18, 5.93], [2.43, 4.25, 0.02], [8.2, 5.75, 5.73], [4.93, 3.57, 10.9], [3.17, 2.02, 11.55], [10.15, 8.93, 4.55]], "Te": [[4.53, 14.71, 11.77], [0.3, 10.34, 4.06], [12.18, 12.54, 4.98], [4.45, 3.92, 1.48], [10.13, 2.79, 7.51], [2.64, 0.32, 0.47], [10.69, 0.86, 3.55], [13.46, 5.63, 12.29], [7.11, 10.03, 7.32], [14.33, 1.83, 13.52], [9.14, 6.28, 1.85], [8.66, 14.2, 6.83], [13.63, 4.25, 9.08], [3.76, 10.61, 9.82], [0.12, 12.86, 11.35], [13.18, 7.28, 14.5], [3.42, 8.89, 6.01], [7.06, 0.8, 3.07], [5.08, 13.58, 6.15], [14.55, 11.19, 0.35], [9.4, 1.44, 14.2], [0.07, 10.4, 7.89], [11.98, 8.78, 2.81], [9.75, 8.98, 14.06], [6.53, 2.83, 9.05], [1.93, 5.97, 9.74], [14.71, 14.77, 3.12], [6.02, 5.84, 7.03], [11.16, 6.98, 8.11], [6.6, 6.13, 13.58], [14.65, 6.81, 5.45], [7.08, 9.47, 14.5], [7.18, 3.74, 4.63], [2.12, 7.9, 0.9], [8.17, 11.8, 11.35], [10.21, 4.46, 11.34], [6.45, 13.21, 14.69], [0.86, 9.11, 11.78], [2.86, 2.24, 4.78], [3.36, 12.13, 2.96], [2.55, 3.58, 7.25], [7.85, 7.94, 10.33], [6.27, 8.42, 3.41], [12.02, 0.61, 10.39], [3.71, 11.05, 13.69], [9.26, 12.06, 2.25], [11.9, 3.73, 0.8], [11.3, 13.04, 13.74], [12.25, 9.89, 11.7], [12.66, 14.61, 6.78], [8.09, 0.99, 10.46], [0.93, 4.37, 2.04], [10.71, 10.78, 8.13], [13.73, 3.46, 5.16], [2.07, 14.13, 8.63]]}}, "density": {"method": "The volume that VASP's r²SCAN+rVV10 gave after the learned potential's quench.", "known_error": "It was about 4% under the measured density in 32 chalcogenide glasses and films.", "g_per_cm3": 4.24}, "thermal_conductivity": {"method": "Calculated by the harmonic theory of Allen and Feldman, in r²SCAN+rVV10 without spin, by our plane-wave PAW DFT code. That relaxed the cell's atoms again at its volume, to 0.003 eV/Å, and found its force constants by perturbation theory, at 300 eV and Γ. They were interpolated to 4×4×4 wavevectors, with the long-ranged forces of the Born charges. A mode's diffusivity sums its couplings to the others by the heat flux, and we gave that sum's delta function a Gaussian's standard deviation of 0.41 meV, which is four spacings of the lower half of the modes. The modes have Bose–Einstein statistics, and the structure is frozen at every temperature. Anharmonicity, the long free paths of sound waves, any electrons' heat and a film's interfaces are left out.", "known_error": "It usually reads low, and it failed its check on changes. For about 35 chalcogenide glasses and films at room temperature, it gave a median of about 0.75 of the measured value, and 0.6 to 1.15 for eight in ten. Most bulk selenides read about 0.7, as did Ge₂Sb₂Te₅, the best-measured film, while one laboratory's films and two Te-rich glasses mostly read high. It followed the changes among bulk Ge–Ga–Se glasses, but among like tellurides it did worse than assuming none. Other temperatures are unchecked, and many such glasses soften or crystallise below 600 K.", "at_300_k_w_per_m_k": 0.14, "along_x_y_and_z_at_300_k_w_per_m_k": [0.167, 0.141, 0.112], "by_temperature_w_per_m_k": {"100 K": 0.122, "150 K": 0.131, "200 K": 0.135, "250 K": 0.138, "300 K": 0.14, "400 K": 0.142, "500 K": 0.143, "600 K": 0.143}}, "dielectric_response": {"method": "Perturbation theory in r²SCAN+rVV10 by our DFT code, on one shifted k-point, with the ions' part from the harmonic modes at Γ. One soft mode can dominate that part in a cell.", "known_error": "These weren't checked against measurements, and defect levels in a quenched cell's gap can inflate them. In 99 chalcogenide cells the electronic constant was a median 6% above that of a method in VASP, and the static one 9%. In this cell, the program warned that the k-points may be too few for this response.", "electronic_dielectric_constant": 9.25, "static_dielectric_constant": 11.0, "mean_born_charges_e": {"Si": 1.13, "Te": -0.92}}, "run_times": ["r²SCAN+rVV10 relaxation, perturbation theory with a field and Allen–Feldman sums in our DFT code (100 atoms): 877 s on 16 vCPUs (AMD EPYC)."]}